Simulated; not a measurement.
{"formula": "CrHfTiO6", "space_group": "P4_2nm", "property": "magnetic ordering temperature, exchange couplings and magnons", "method": {"name": "r²SCAN+U (U = 1 eV on Cr and 1.4 eV on Ti) fit to collinear orders' energies, with a classical Monte Carlo", "program": "The DFT code and UppASD 6.0.2", "known_error": "On oxides and fluorides with a U it was mostly too low, and came within a quarter of the measured ordering temperature for 7 of 9 in our first test but only 1 of 11 in a second, where it gave 0.1 to 2 times the measured one, and it was far too high for a ferromagnetic iodide."}, "notes": ["The couplings are from the energies of collinear orders, with the relaxed crystal held. 14 runs were made, in cells of up to 36 atoms. The k-meshes have 50 to 100 points.", "The magnons are from linear spin-wave theory without anisotropy.", "The Curie–Weiss temperature is much rougher than an ordering temperature, and can have the wrong sign where couplings compete.", "A coupling's neighbours are the number of such pairs that an atom of its first site has, on average.", "With the same couplings, quantum spins S would have mean-field and Curie–Weiss temperatures (S + 1)/S times as large as these classical ones.", "With a U the couplings and magnons may still be too strong. Classical spins order too low, which can hide that in the temperature.", "The values leave out spin–orbit coupling.", "The remaining notes are on the crystal's structure and ground state.", "r²SCAN+U can choose the wrong magnetic order, or give one to a crystal that really has none."], "structure": {"cell": {"a": 4.616, "c": 9.126}, "sites": [["Cr", "2a", 0, 0, 0], ["Hf", "2a", 0, 0, 0.3308], ["Ti", "2a", 0, 0, 0.6694], ["O", "4c", 0.1859, 0.1859, 0.8353], ["O", "4c", 0.2013, 0.2013, 0.1562], ["O", "4c", 0.2083, 0.2083, 0.506]], "relaxed_in": "r²SCAN+U (U = 1 eV on Cr and 1.4 eV on Ti)", "starting_structure": "a calculated one from the Alexandria database"}, "values": {"curie_temperature_K": 26, "mean_field_temperature_K": 34, "curie_weiss_temperature_K": 34, "model_keeps_the_order": true, "magnon_bandwidth_meV": 17, "spin_wave_stiffness_meV_Å2": 36, "exchange_stiffness_pJ_per_m": 0.3, "mean_spins_with_what_they_induce_μB": {"Cr": 2.0}, "chief_couplings": [{"pair": "Cr–Cr", "distance_Å": 4.62, "neighbours": 4, "J_meV": 1.34}, {"pair": "Cr–Cr", "distance_Å": 5.61, "neighbours": 4, "J_meV": 0.74}, {"pair": "Cr–Cr", "distance_Å": 5.61, "neighbours": 4, "J_meV": 0.18}, {"pair": "Cr–Cr", "distance_Å": 6.53, "neighbours": 2, "J_meV": -0.15}]}, "ground_state": {"method": "r²SCAN+U", "program": "dft", "energy_above_hull_meV_per_atom": 90, "magnetic_order": "ferromagnetic"}, "notes_on_the_results": {"notes": ["They are fitted to E = −Σ J e·e over pairs of unit vectors, so a positive J favours parallel spins. There are 5 couplings, out to 9.1 Å, which take in those of longer bonds. Of the couplings, 1 is too small to tell from none, and taken as none. The fit has no separate term for 3 bonds within that reach, the shortest at 6.53 Å, so their couplings are either missing or taken in by others. The fit misses the energies by 0.01 meV per spin, where those energies span 8.3 meV per spin.", "All of one atom's couplings add up to: Cr +8.73 meV.", "In the model this order is stable against every small turn, so no spiral, canting or other order lies lower.", "The remaining notes are on the crystal's structure and ground state.", "In our tests on oxides of tetravalent or pentavalent Cr, so narrow a gap in r²SCAN with a U was typically a quarter of HSE06's. So it may be several times too narrow, though the only one that we could set against measurement was too wide."]}, "run_times": {"this_property": ["r²SCAN+U single point, 2 runs (18 atoms, 100 k-points, spin-polarised): 29 to 48 s each on 4 vCPUs (AMD EPYC).", "r²SCAN+U single point, 12 runs (36 atoms, spin-polarised): from 22 s (50 k-points) to 57 s (60 k-points) on 16 vCPUs (AMD EPYC), summing to 7.4 min.", "UppASD, classical Heisenberg Monte Carlo temperature scan with the model's ground state and spin waves (2 spins and 14 couplings per cell, supercells of some thousands of spins): 28 s on 16 vCPUs (AMD EPYC).", "Together these used 2.2 vCPU-hours."]}}